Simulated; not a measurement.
{"formula": "CuCo2Se4", "space_group": "C2/m", "property": "orbital make-up of the electronic states", "method": {"name": "r²SCAN, with Löwdin's projections of the states", "program": "our DFT code", "known_error": "In our tests on 61 crystals, our DFT code and VASP agreed within 0.05 eV on a centre and 1 point on a share nine times in ten, but another choice of orbitals often changes a share by 10 to 60% of itself, and typically moves a centre by 0.1 eV, or by 0.3 for an early metal's d and 0.7 for a metal's p."}, "notes": ["Our DFT code projects the states on free atoms' orbitals, made orthogonal by Löwdin's method, and our own script averages over energy, so counts and shares are approximate.", "A shell's centre is the mean energy of the middle 80% of its filled states, over all its element's atoms, and its marks are the means around their 10% and 90% points. Its count includes its share of the bonds, so a formally empty shell has one too.", "Energies are from the Fermi level, and states are counted down to −12 eV, or −17 for Se 4p. A shell may have gaps between its marks, so its centre is a mean and needn't be a level. Weight in a distant band can pull a mark far out, and the centre too.", "Densities of states are of both spins, and are converged to about 5%, except beside narrow peaks and in dips. Those at the Fermi level are averaged over about 0.1 eV, so beside a steep edge they take in its tail.", "The rest of the states lies in shells that aren't named, such as most elements' outer s, or in no orbital, as between the atoms. Most metals' empty p shells aren't projected on, so their neighbours' counts and shares take in part of that weight.", "These states are calculated without spin–orbit coupling, which would split Se 4p."], "values": {"filled_shells": {"Cu 3d": {"electrons_per_atom": 9.6, "centre_eV": -2.8, "lower_mark_eV": -4.2, "upper_mark_eV": -1.4}, "Co 3d": {"electrons_per_atom": 7.8, "centre_eV": -1.75, "lower_mark_eV": -4.0, "upper_mark_eV": -0.7}, "Se 4p": {"electrons_per_atom": 4.5, "centre_eV": -3.85, "lower_mark_eV": -6.2, "upper_mark_eV": -0.9}}, "states_at_the_fermi_level_per_eV_per_atom": 0.41, "mean_states_per_eV_per_atom_in_ranges_from_the_fermi_level": {"−1.5 to 0 eV": 1.23, "−0.3 to 0 eV": 0.47, "0 to 0.3 eV": 0.32, "0 to 1.5 eV": 0.43}, "shares_at_the_fermi_level_percent": {"Se 4p": 56, "Co 3d": 30, "Cu 3d": 10, "the rest": 4}, "states_at_the_fermi_level_per_eV_per_atom_of_its_element": {"Cu 3d": 0.29, "Co 3d": 0.43, "Se 4p": 0.4}}, "structure": {"cell": {"a": 12.345, "b": 3.607, "c": 6.141, "beta": 118.84}, "sites": [["Cu", "2a", 0, 0, 0], ["Co", "4i", 0.2539, 0, 0.2435], ["Se", "4i", 0.1355, 0, 0.8004], ["Se", "4i", 0.3603, 0, 0.6917]], "relaxed_in": "r²SCAN", "starting_structure": "a calculated one from the Alexandria database"}, "ground_state": {"method": "r²SCAN", "program": "our DFT code", "energy_above_hull_meV_per_atom": 97, "magnetic_order": "none"}, "notes_on_the_results": {"notes": ["Within 1.5 eV of the Fermi level the density of states, per eV and atom and averaged over about 0.1 eV, is highest (2.36) at −1.25 eV. It stays above half of that from −1.48 to −0.63 eV. Within 1.5 eV of the Fermi level it is lowest (0.15) at +0.45 eV.", "The remaining notes are on the crystal's structure and ground state.", "The crystal lies 97 meV per atom above another structure of this formula, one built by analogy with a form of CuRh₂Se₄, in space group Fd-3m."]}, "run_times": {"this_property": ["Our DFT code, r²SCAN single point with density of states (7 atoms, 700 k-points, 4,332-point k-mesh for the density of states): 56 s on 16 vCPUs (Intel Xeon)."]}}